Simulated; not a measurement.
{"formula": "SnS", "space_group": "P3m1", "property": "spin–orbit splittings at the band edges", "method": {"name": "r²SCAN with spin–orbit coupling", "program": "dft", "known_error": "In our tests on 11 semiconductors with no atom heavier than tellurium, r²SCAN's split-off energies were typically 5% under the measured ones (in Carrier and Wei, arXiv:cond-mat/0403409), while its gaps are usually too narrow, and its spin splittings have had only one test against measurement (Sakano et al., arXiv:1205.3005)."}, "notes": ["The bands, and so the gap, were made self-consistent with spin–orbit coupling, with no atom moved.", "Coordinates of k are in the reciprocal axes of the conventional cell."], "caution": "Some of these results are doubtful; see the notes after them.", "structure": {"cell": {"a": 3.754, "c": 4.534}, "sites": [["Sn", "1a", 0, 0, 0], ["S", "1b", "1/3", "2/3", 0.3229]], "relaxed_in": "r²SCAN+rVV10", "starting_structure": "a calculated one from the Alexandria database"}, "values": {"r²SCAN_gap_without_the_coupling_eV": 0.39, "r²SCAN_gap_with_the_coupling_eV": 0.31, "valence_top_at": "near k = (0.02, 0.01, 0.5)", "conduction_bottom_at": "H", "valence_spin_splitting_meV": 6, "valence_spin_splitting_coefficient_α_eV_Å": 0.06, "conduction_spin_splitting_meV": 160}, "measured": ["Measured on SnS (Pnma): band gap 1.01 eV (powder, diffuse reflectance spectroscopy).", "Measured on SnS (orthorhombic (GeS-type, Pnma)): band gap 1.16 eV (single crystal, 20 K, x-polarised optical absorption)."], "ground_state": {"method": "r²SCAN+rVV10", "program": "dft", "energy_above_hull_meV_per_atom": 112, "magnetic_order": "none"}, "notes_on_the_results": {"notes": ["r²SCAN's gap with the coupling, 0.31 eV, is well under HSE06's with spin–orbit coupling, 0.59, which can make the spin splittings many times too large.", "Without the coupling, neither edge is a threefold level that lies clear of the other bands, so no split-off energy is given.", "Spins at the valence edge: the band's two branches lie 5.9 meV apart. The edge lies 0.058 Å⁻¹ from A, where time reversal makes them meet, and 2.3 meV higher than the band there. Near A they part by 2αk, with a linear coefficient α of 0.06 eV Å across [0 0 1] and next to nothing along it. The spins circle round the point at right angles to k, in Rashba's pattern. Their component along any one axis makes up at most 50% of their squared length, with each direction of k weighted by its splitting squared. Rashba's pattern makes up 100% of the spins' squared length, with the same weights.", "Spins at the conduction edge: the band's two branches lie 157 meV apart, with their spins along [0 0 1]. The edge is a valley away from the k-points at which time reversal makes them meet, so it has no linear coefficient.", "The remaining notes are on the crystal's structure and ground state.", "The crystal lies 112 meV per atom above another structure of this formula, a measured one (COD 8104281) in space group Pnma.", "In r²SCAN+rVV10, a gap as narrow as this crystal's is often half the real one, or less."]}, "run_times": {"this_property": ["r²SCAN single point, 2 runs (2 atoms): 5 s (144 k-points) and 8 s (800 k-points) on 4 vCPUs (Intel Xeon).", "r²SCAN single point with band energies, 2 runs (2 atoms, 448 k-points): 5 s (bands at 8 k-points) and 8 s (bands at 236 k-points) on 4 vCPUs (Intel Xeon).", "r²SCAN+SOC single point with band energies (2 atoms, 288 k-points, with a search for the band edges over many further k-points): 17 s on 4 vCPUs (Intel Xeon).", "Together these used 2.9 vCPU-minutes."]}}